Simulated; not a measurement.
{"property": "migration barrier of a dopant or an impurity", "host": "C", "host_structure": "diamond-cubic", "guest": "Cu", "defect": "interstitial Cu", "charge": 1, "unpaired_electrons": 0, "choice_of_charge": "A rough first look in r²SCAN tried the charges +2, +1 and 0. This one was taken as the lowest of those over part of the gap. It needn't be the stable one at a given Fermi level.", "definition": "The highest point of the lowest path that was found on which the guest can travel without end in at least one direction, counted from the defect's lowest form (a form is a relaxed local minimum), at a fixed charge and spin. As for diffusion in equilibrium, the path needn't pass through that form, though a guest that starts there has to get out of it first. The guest may take a host atom's site while that atom stays beside it (within 3.3 Å for the lowest form, unless the path has a lower one, and about 4.7 Å on the way, or 0.3 Å more in the larger cell). It leaves out the energy to form the defect, and any trapping at others.", "method": "Plane-wave PAW DFT in our DFT code, on the host's r²SCAN lattice, with the supercell fixed and all atoms free. Forms were relaxed from many starts and joined by climbing-image elastic bands, in r²SCAN at 420 eV, in 128 sites with one mean-value k-point. The search then went on from its low forms and hops in 432 sites with the Γ point. In all it took 64 relaxations and 41 bands in r²SCAN. r²SCAN's barrier is from single points on the deciding structures, at 520 eV with one mean-value k-point. HSE06's adds to each of those the change from r²SCAN to HSE06 in the 128-site cell, where both relaxed the forms and the bands. HSE06 had no search of its own. The barrier has no spin polarisation. Single points at 420 eV, with the searches' k-points, then tested the lowest form and the highest saddle against r²SCAN's triplet and, if that lay under 2.5 eV above, against a start with opposite spins. Warnings about magnetism can come from those. A charged cell has a uniform background, and no correction, which would nearly cancel in a barrier. There is no zero-point, thermal, spin–orbit or added dispersion term.", "known_errors": "Against measured barriers of interstitials, r²SCAN missed 13 in covalent semiconductors, mostly silicon, by 0.11 eV on average (at worst 0.75 too low); 5 of H, Li and He in TiO₂, SnO₂ and In₂O₃ by 0.42 eV on average (at worst 1.15 too low); and 10 loosely measured ones, most in nitrides, by 0.43 eV on average (at worst 1.15 too low). HSE06 did about as well. None was of a halogen or in HfO₂, ZrO₂ or Al₂O₃, and a measured barrier can include trapping or be along a harder direction. The search can miss a lower form or path. A second one, with other random starts and twice the effort, moved 3 of 97 barriers by over 0.1 eV. VASP, on the same structures, came within 0.02 eV of 18 r²SCAN barriers of closed-shell defects in hosts with a gap, on average, and 0.11 at worst.", "doubts": ["Some of these results are doubtful; see the notes after them."], "migration_barrier_eV": {"r2SCAN": 0.04, "HSE06": 0.2}, "r2SCAN_barrier_is_for_travel": "in all three dimensions", "directions": {"about": "These are r²SCAN's as relaxed, and those by extent count from form A. Directions and planes are in the conventional cell, and stand for their equivalents, which together may span more dimensions than one path does. All but the lowest had a lighter search, and so are upper bounds.", "r2SCAN_barriers_by_extent_of_travel_eV": {"in all three dimensions": 0.05}}, "path": {"about": "Structures and energies here are r²SCAN's as relaxed, before the final single points, and energies count from form A. A letter stands for all of a form's copies by symmetry, and a hop may be taken either way. Up to five of the lowest forms are listed, with those on the path. Other atoms than those named may lie well off their sites.", "forms": {"A": {"r2SCAN_energy_eV": 0.0, "is": "Cu between the sites. Nearest to the guest are 6 C at 1.75 Å."}, "B": {"r2SCAN_energy_eV": 0.01, "is": "Cu between the sites. Nearest to the guest are 10 C at 1.73 to 1.92 Å."}}, "hops": [{"hop": 1, "between": ["A", "B"], "largest_moves": "Cu by 0.8 Å", "r2SCAN_energies_along_it_eV": [0.0, 0.03, 0.05, 0.03, 0.01], "is_the_highest": true}], "a_sequence_of_hops_that_repeats": [1, 1], "at_the_highest_saddle": "Nearest to the guest are 9 C at 1.68 to 2.06 Å."}, "r2SCAN_as_relaxed_by_sites_in_the_supercell_eV": {"128": 0.06, "432": 0.05}, "structures": {"about": "The cells are the host's r²SCAN ones. The atoms are those within 4.5 Å of the guest, in Å from it, as r²SCAN relaxed them. The saddle needn't lie beside the lowest form.", "space_group": "Fd-3m (227)", "conventional_cell_ang": [[3.56, 0.0, 0.0], [0.0, 3.56, 0.0], [0.0, 0.0, 3.56]], "supercell_ang": [[0.0, 10.68, 10.68], [10.68, 0.0, 10.68], [10.68, 10.68, 0.0]], "lowest_form": ["Cu 0.00 0.00 0.00", "C -1.57 0.65 -0.40", "C 0.65 0.39 1.57", "C 0.40 -1.57 -0.65", "C -0.63 1.58 0.38", "C -0.38 -0.63 -1.59", "C 1.59 -0.38 0.63", "C -1.32 -1.32 1.32", "C 1.33 1.33 -1.33", "C -2.29 -0.40 0.46", "C -0.39 -0.46 2.29", "C -0.46 -2.29 0.39", "C 0.41 2.30 -0.47", "C 0.47 0.41 -2.30", "C 2.30 0.47 -0.41", "C -1.37 2.31 1.38", "C -1.38 -1.38 -2.31", "C 2.31 -1.38 1.37", "C -2.29 1.39 -1.40", "C 1.39 1.40 2.29", "C 1.40 -2.29 -1.39", "C -1.32 0.46 3.12", "C -3.12 -1.32 -0.46", "C 0.46 -3.12 1.32", "C -2.23 1.35 2.24", "C 1.33 3.14 0.45", "C -0.44 1.33 -3.14", "C -2.24 -2.23 -1.35", "C 3.14 -0.45 -1.33", "C 1.35 -2.24 2.23", "C -1.34 2.24 -2.25", "C 2.24 2.25 1.34", "C 2.25 -1.34 -2.24", "C -3.15 0.47 1.36", "C 0.47 -1.36 3.15", "C -1.36 -3.15 -0.47", "C -0.45 3.16 -1.37", "C 3.16 1.37 0.45", "C 1.37 -0.45 -3.16", "C -2.21 -2.21 2.21", "C 2.23 2.22 -2.23", "C 0.46 2.26 3.14", "C -3.14 0.46 -2.26", "C -0.44 3.15 2.25", "C -2.25 -0.44 -3.15", "C 2.26 -3.14 -0.46", "C 3.15 -2.25 0.44", "C -3.16 2.27 -0.46", "C 2.27 0.46 3.16", "C -2.26 3.17 0.44", "C 0.46 -3.16 -2.27", "C 3.17 -0.44 2.26", "C -0.44 -2.26 -3.17", "C -4.01 -0.43 -1.35", "C -0.43 1.35 4.01", "C 1.35 -4.01 0.43", "C 0.45 4.03 1.34", "C -1.34 0.44 -4.03", "C 4.03 -1.34 -0.45", "C -4.02 1.36 0.44", "C 1.36 -0.44 4.02", "C -0.44 -4.02 -1.36", "C -1.34 4.04 -0.46", "C 4.04 0.46 1.34", "C 0.46 -1.35 -4.04"], "highest_saddle": ["Cu 0.00 0.00 0.00", "C 1.26 0.94 0.59", "C -0.88 -1.26 0.76", "C -0.87 0.78 -1.32", "C 0.02 -0.29 1.73", "C 0.19 1.80 -0.28", "C -1.82 -0.17 -0.30", "C 1.03 -1.08 -1.20", "C 2.02 -0.11 -0.28", "C 0.10 -2.05 -0.24", "C 0.10 -0.16 -2.13", "C -0.80 0.71 2.46", "C -0.76 2.55 0.63", "C -1.66 1.61 1.51", "C -2.60 0.73 0.63", "C 1.01 -1.08 2.47", "C 1.03 2.58 -1.20", "C 1.97 1.69 1.57", "C -2.61 -1.08 -1.17", "C 2.81 -1.04 0.64", "C 1.01 -2.86 0.64", "C 1.89 -1.94 1.52", "C -1.75 -2.03 1.58", "C 2.84 0.75 -1.19", "C -1.71 1.67 -2.10", "C -0.79 -2.86 -1.15", "C 1.01 0.74 -2.96", "C -0.79 -1.06 -2.96", "C 1.91 1.64 -2.06", "C -1.68 -1.95 -2.05", "C 1.91 -1.95 -2.06", "C 1.01 2.53 2.43", "C 0.11 1.62 3.31", "C -2.59 -1.07 2.44", "C -1.70 -0.17 3.33", "C 0.12 3.42 1.53", "C 2.81 0.74 2.43", "C -2.57 2.53 -1.16", "C -3.47 -0.17 1.53", "C -1.67 3.41 -0.27", "C 1.90 -0.16 3.32", "C -3.47 1.63 -0.27", "C -0.80 -2.87 2.45", "C 2.83 2.56 0.63", "C 0.10 -1.98 3.34", "C -2.60 -2.87 0.64", "C 1.92 3.44 -0.27", "C -0.78 2.54 -2.96", "C 3.69 -0.15 1.53", "C -2.59 0.73 -2.96", "C -3.48 -1.96 -0.26", "C 0.12 3.43 -2.07", "C -3.48 -0.16 -2.06", "C 0.11 -3.74 1.54", "C 3.70 1.64 -0.27", "C -1.69 -3.74 -0.26", "C 2.79 -2.84 -1.15", "C 3.68 -1.94 -0.26", "C 0.11 1.63 -3.84", "C 2.79 -1.05 -2.94", "C -1.68 -0.16 -3.84", "C 1.90 -3.73 -0.26", "C 1.00 -2.84 -2.94", "C 3.70 -0.15 -2.06", "C 0.11 -3.73 -2.05", "C 1.90 -0.16 -3.83", "C 0.11 -1.95 -3.83", "C -2.55 2.50 2.40", "C 1.00 0.73 4.20", "C -0.79 -1.06 4.21", "C 1.01 4.31 0.63"]}, "notes_on_the_results": {"doubts": ["The lowest form's or the saddle's largest moves, in the smaller cell and then in HSE06, add up to over 0.8 Å, so HSE06's value is less sure."]}, "warnings_in_any_run_including_those_set_aside": {"cutoff_below_recommended": "The cutoff of 420 eV is below the recommended 500 eV.", "lost_moment": "An atom or the cell lost its initial magnetic moment.", "changed_spin": "The magnetic moment of an atom or the cell changed by 0.2 Bohr magnetons between two SCF runs.", "neb_end_point": "The first end point is at least 0.008 eV higher than another geometry on the same side of the energy maximum, so the barrier from this end point is underestimated."}, "run_times": ["a first look at one charge, with several r²SCAN relaxations side by side, in our DFT code (129 atoms): 129 s on 16 vCPUs (AMD EPYC).", "a stretch of the search, which is many r²SCAN relaxations and elastic bands, in our DFT code, 3 runs (129 to 433 atoms): 1,648 to 6,609 s each on 16 vCPUs (AMD EPYC).", "r²SCAN single point, in our DFT code, 2 runs (129 atoms): 16 to 19 s each on 16 vCPUs (AMD EPYC).", "r²SCAN single point, at the higher cutoff and on the finer mesh, in our DFT code, 3 runs (433 atoms): 52 to 84 s each on 16 vCPUs (AMD EPYC).", "relaxations in r²SCAN and then in HSE06, in our DFT code, 2 runs (129 atoms): 61 to 65 s each on 16 vCPUs (AMD EPYC).", "elastic bands in r²SCAN and then in HSE06, with their ends' relaxations, in our DFT code (129 atoms): 376 s on 16 vCPUs (AMD EPYC).", "HSE06 single point, in our DFT code (129 atoms): 40 s on 16 vCPUs (AMD EPYC).", "r²SCAN single points that test a closed shell against spin-polarised states, in our DFT code, 3 runs (129 to 433 atoms): 45 to 190 s each on 16 vCPUs (AMD EPYC)."]}